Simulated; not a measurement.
{"formula": "Sc4SnO", "space_group": "C2/c", "property": "Mössbauer parameters", "of": {"nucleus": "119Sn"}, "method": {"name": "r²SCAN", "program": "dft", "known_error": "In our tests its isomer shifts missed 27 measured ones by 0.12 mm/s on average, and its splittings were typically a quarter off, and too large for tin(II)."}, "notes": ["The parameters are for atoms at rest. Velocities are for the γ ray of 23.87 keV. The splitting has the sign of eQVzz, for the excited level's tabulated quadrupole moment Q of −132 mb (Stone, IAEA, INDC(NDS)-0833, 2021).", "The isomer shift is against CaSnO₃ or SnO₂, from the density at the nucleus by a straight line that is fitted to the measured shifts of 27 sites. How well it ranks similar crystals hasn't been tested.", "Spin–orbit coupling is left out, which can move the gradients at and beside Sn. In our tests it moved some heavy elements' by next to nothing, and Bi's in Bi₂Se₃ by over half."], "structure": {"cell": {"a": 14.094, "b": 5.305, "c": 6.479, "beta": 106.29}, "sites": [["Sc", "8f", 0.1058, 0.0536, 0.9286], ["Sc", "8f", 0.1986, 0.4549, 0.688], ["Sn", "4e", 0, 0.4292, 0.25], ["O", "4c", 0.25, 0.25, 0]], "relaxed_in": "r²SCAN", "starting_structure": "a calculated one from the Alexandria database"}, "values": {"sites": {"Sn": {"isomer_shift_mm_per_s": 1.88, "quadrupole_splitting_mm_per_s": -2.01, "Vzz_1e21_V_per_m2": 24.0, "asymmetry": 0.22, "Vzz_axis": "at 63° to its shortest bond (to Sc)"}}}, "ground_state": {"method": "r²SCAN", "program": "dft", "energy_above_hull_meV_per_atom": 111, "magnetic_order": "none"}, "notes_on_the_results": {"notes": ["By Löwdin's projections, Sn's valence shell holds 1.46 s and 3.31 p electrons, of which the p orbital along the axis of Vzz holds 0.89 electrons, and the two across it 1.21 each on average. These counts move charge from anions to cations, so they compare only between sites with like neighbours, and to about 0.03 electron. In our tests such counts followed large changes of a gradient, but not always those of about 10%. In a few test crystals an s electron was worth about +3.6 mm/s of shift, and a p electron −0.4."]}, "run_times": {"this_property": ["r²SCAN single point with electric field gradients, 2 runs (12 atoms): 20 s (420 k-points) and 21 s (880 k-points) on 16 vCPUs.", "r²SCAN single point (12 atoms, 420 k-points): 17 s on 16 vCPUs (AMD EPYC).", "Together these used 15 vCPU-minutes."]}}